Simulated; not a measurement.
{"formula": "MnCN2", "space_group": "R-3m", "property": "electric field gradients and quadrupole couplings", "method": {"name": "r²SCAN", "program": "dft", "known_error": "In our tests on 74 crystals, none a known magnet or with a U, 83 quadrupole couplings lay typically 10% from the measured ones, but small ones can be far off, and in four salts with nearly degenerate d orbitals Fe's Mössbauer splittings were mostly 1.6 to 3 times too large."}, "notes": ["The gradients are for atoms at rest. Vzz is the tensor's principal value of largest size. A coupling is the size of eQVzz/h, for the isotope's tabulated quadrupole moment Q (Stone, IAEA, INDC(NDS)-0833, 2021).", "The gradients are those of the magnetic state, whose order, uneven filling of the orbitals or slight distortion can give a site a gradient or an asymmetry that the structure's symmetry forbids. Where it makes a site's atoms differ, the largest is given. An NQR line leaves out the hyperfine field of that order, which would split it.", "The remaining notes are on the crystal's structure and ground state.", "A real form can lie above another if it is made at high pressure or temperature. DFT can also misrank two forms, as r²SCAN puts rutile above anatase, and hcp Co above bcc.", "r²SCAN can choose the wrong magnetic order, or give one to a crystal that really has none."], "caution": "The crystal's structure or ground state is in some doubt; see the notes after the results.", "values": {"sites": {"Mn": {"Vzz_1e21_V_per_m2": 1.85, "asymmetry": 0.0, "Vzz_axis": "along c", "isotope": "55Mn", "quadrupole_coupling_size_MHz": 14.8, "highest_NQR_line_MHz": 4.43}, "C": {"Vzz_1e21_V_per_m2": -3.91, "asymmetry": 0.0}, "N": {"Vzz_1e21_V_per_m2": 1.54, "asymmetry": 0.0, "isotope": "14N", "quadrupole_coupling_size_MHz": 0.761, "highest_NQR_line_MHz": 0.571}}}, "structure": {"cell": {"a": 3.325, "c": 14.279}, "sites": [["Mn", "3a", 0, 0, 0], ["C", "3b", 0, 0, 0.5], ["N", "6c", 0, 0, 0.4139]], "relaxed_in": "r²SCAN", "starting_structure": "a measured one from the Crystallography Open Database"}, "ground_state": {"method": "r²SCAN", "program": "dft", "energy_above_hull_meV_per_atom": 6, "magnetic_order": "antiferromagnetic"}, "notes_on_the_results": {"notes": ["By Löwdin's projections, Mn's d orbitals hold 5.26 electrons, and dxy + dx²−y² − (dxz + dyz)/2 − dz² is +0.02, with z along the axis of Vzz. These counts move charge from anions to cations, so they compare only between sites with like neighbours, and to about 0.03 electron. A positive imbalance makes Vzz more positive, but uneven p orbitals, which aren't counted, often outweigh it.", "The remaining notes are on the crystal's structure and ground state.", "The crystal lies 6 meV per atom above another structure of this formula, one from our own calculations in space group P6_3/mmc.", "Without a U, the gap in r²SCAN of a compound with moments on an open d shell can be several times too narrow."]}, "run_times": {"this_property": ["r²SCAN single point with electric field gradients (8 atoms, 432 k-points, spin-polarised): 8 s on 4 vCPUs (AMD EPYC).", "r²SCAN single point (8 atoms, 432 k-points, spin-polarised): 14 s on 4 vCPUs (AMD EPYC).", "Together these used 88 vCPU-seconds."]}}